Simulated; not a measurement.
{"formula": "AcAg2BS4", "space_group": "I222", "property": "refractive index and optical absorption", "method": {"name": "r²SCAN by independent particles, moved to HSE06's gap, without excitons, local fields, phonons or spin–orbit coupling", "program": "dft", "known_error": "In our tests on 54 crystals with direct gaps over 1.2 eV, it missed the refractive index measured below the gap by 3% on average, while Abbe numbers were about a quarter too high, and absorption near the edge was often only half the measured."}, "notes": ["Local fields, which are strong in a molecule or a molecular ion, would lower the index most along its bonds, and can halve the birefringence.", "The onsets share the error of HSE06's gap. In our tests on 80 compounds of Cu or Ag, HSE06 missed the measured gap by 0.35 eV on average, and was usually too narrow.", "Coordinates of k are in the reciprocal axes of the conventional cell.", "The remaining notes are on the crystal's structure and ground state.", "r²SCAN puts Cu's and Ag's filled d levels too high, so such a compound's gap is typically 0.6 to 1.1 eV too narrow, and can close."], "caution": "Some of these results are doubtful; see the notes after them.", "structure": {"cell": {"a": 6.583, "b": 6.592, "c": 7.433}, "sites": [["Ag", "4i", 0, 0, 0.2382], ["Ac", "2b", 0.5, 0, 0], ["B", "2d", 0, 0.5, 0], ["S", "8k", 0.1742, 0.3272, 0.1436]], "relaxed_in": "r²SCAN", "starting_structure": "a calculated one from the Alexandria database"}, "values": {"refractive_index_at_long_wavelengths": 2.59, "electronic_permittivity": 6.69, "refractive_index_at_589_nm": 2.77, "refractive_index_at_589_nm_by_polarisation": {"along a": 2.82, "along b": 2.83, "along c": 2.66}, "birefringence_at_long_wavelengths": 0.125, "birefringence_at_589_nm": 0.162, "abbe_number": null, "onset_of_direct_absorption_at_1_per_μm_eV": 2.75, "onset_above_band_gap_eV": 1.22, "onset_of_direct_absorption_at_10_per_μm_eV": 3.31, "direct_absorption_at_589_nm_per_μm": 0.095, "efficiency_of_an_ideal_solar_cell_0.5_μm_thick_by_direct_absorption_percent": 6.5}, "ground_state": {"method": "r²SCAN", "program": "dft", "energy_above_hull_meV_per_atom": 22, "magnetic_order": "none"}, "notes_on_the_results": {"notes": ["Every transition is moved up by 0.52 eV, which makes the least direct gap 1.53 eV, as in HSE06. That is also its band gap.", "The transition across r²SCAN's least direct gap, at the zone-boundary point k = (0, 0, 1), is forbidden or nearly so: its Kane energy 2|p|²/m is under 0.01 eV. No transition at that point up to 3.0 eV higher has a mean Kane energy of 1 eV.", "Direct absorption that is under 1 per μm, but can still matter in a thick piece, begins at the least direct gap of 1.53 eV.", "The polarisations' onsets lie close together: their spread, from where one reaches 1 per μm to where all do, is 0.04 eV.", "Up to 9 eV, the mean ε₂, smoothed by 0.1 eV, has peaks of 9.5 at 5.4 eV and 9.6 at 6.4 eV.", "Light of 589 nm lies above the direct gap, so the index there is the real part of a complex one, which we haven't tested and which can change fast with the wavelength. The mean index rises by 0.1799 from 656 to 486 nm, for an Abbe number of 9.8, which doesn't count, since the crystal absorbs at or near those wavelengths.", "Sunlight (AM1.5G) offers 28.0 mA/cm² above the band gap of 1.53 eV, of which a film 500 nm thick on a mirror, with no reflection at its front, absorbs 5.9. With only the radiative loss of a perfect absorber with that gap, a film's efficiency would be 6.5%."]}, "run_times": {"this_property": ["HSE06 single point with band energies (8 atoms, 108 k-points, bands at 1 k-point): 24 s on 16 vCPUs (Intel Xeon).", "r²SCAN single point with independent-particle optics, 2 runs (8 atoms, 108 k-points): 22 s (1 k-point for the optics, 24 empty bands) and 3.3 min (44 empty bands, k·p interpolation between the k-points) on 4 vCPUs (Intel Xeon).", "Together these used 21 vCPU-minutes."]}}